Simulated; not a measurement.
{"step": "SiH2I2* → SiHI2* + H*", "covered_by": "Si*, 18 in the cell, or 11.8 a nm²", "face": "TaSi₂(10-12)", "about": "Part of a network of reactions for the thermal atomic layer deposition of TaSi2 on itself. The slab was cut from the crystal at rev-vdW-DF2's lattice (a = 4.800, c = 6.586 Å), and is 7.6 Å thick, with its lowest 52% of atoms held and Si outermost. In rev-vdW-DF2 it had the lowest surface energy of 24 endings of 6 low-index faces that aren't polar, each in its smallest cell, at chemical potentials midway between those of the film's equilibria with its two neighbouring solids. In rev-vdW-DF2's tests of this slab with Cl, CO and an adatom, a finer k-mesh than the energies' moved an energy of adsorption by up to 0.009 eV (0.6%), a wider cell (where the site was the same) by 0.01 eV (0.7%), and more held layers by 0.06 eV (3.8%), where the percentages are of those energies' mean size.", "method": "Plane-wave PAW DFT in our DFT code. rev-vdW-DF2 made the structures and vibrations, from starts that learned potentials proposed, and r²SCAN+rVV10, optB88-vdW and RPBE are single points on those structures. optB88-vdW is close kin to rev-vdW-DF2, so their agreement shows little. RPBE has no dispersion, so it binds large fragments too weakly, to the slab and to each other. A star marks what is adsorbed. Energies are electronic, with no zero-point energy unless they say so. PET-MAD ran with D3 dispersion. The slab is Ta27Si60, with its lowest 45 atoms held, in a cell of 1.53 nm² by 27.5 Å, with a dipole correction. Its k-mesh is 2×2 shifted for structures and 3×3 shifted for energies, which are extrapolated from a Gaussian smearing of 0.2 eV. Each energy had a search for lower electronic states. rev-vdW-DF2's also tested for a magnet, and the other methods have spin only where it found one. In a bond or a structure the slab's atoms are marked (s) and the layer's (l), and z is from the slab's highest atom under the layer alone. Atoms count as bonded within 1.22 times the sum of their covalent radii plus 0.1 Å, and hollows of different stacking aren't told apart. Wavenumbers are with the slab held still, so by the reduced mass the stretch of a bond to one of its atoms is too low, by up to about half where that atom is much the lighter. The layer is held still too, so the stretch of a heavy atom's bond to one of its light atoms can be several times too low. The layer serves as the surface. Its atoms stay near their places in the lowest arrangement found in which all touch the slab, and none of the slab's moves by over about 1.8 Å. Each energy is taken against that layer alone. Whatever the equation names is added to the whole layer. Whether such a layer would form, or last at a process's temperature, isn't tested here. Each reactant and product is at its lowest found, in a cell of its own with the whole layer. But SiH2I2* was sought by landing the free molecule, so a lower form may lie behind a barrier. A path may pass through such a form, and the values still count from the given one.", "the_layer_alone_in_rev-vdW-DF2": {"copies_by_their_bonds": {"Si to 1 Si and 1 Ta": 5, "Si to 3 Si and 1 Ta": 4, "Si to 2 Si and 2 Ta": 4, "Si to 1 Si": 2, "Si to 4 Si and 2 Ta": 1, "Si to 1 Si and 2 Ta": 1, "no bond to the slab": 1}, "contacts_of_bonding_length_between_copies": {"Si–Si": 20}, "it_rebuilds_the_face": "It moves atoms of the slab by up to about 1.6 Å."}, "search": "The learned potential PET-MAD began 18 scans and 40 guesses with the bonds half made, and refined the lowest. DFT tried 3 of its lowest paths, and a lower one may exist. Moves between sites are taken to be faster than the step.", "known_errors": ["Against 15 barriers of small molecules on Ru, Rh, Ir and NiAl, derived from measurements (three are those of functionals that match molecular beams, one of them RPBE), the mean absolute error was 0.41 eV (46% of the mean size) in rev-vdW-DF2, 0.50 (55%) in r²SCAN+rVV10, 0.35 (39%) in optB88-vdW and 0.16 (18%) in RPBE. On average rev-vdW-DF2 put the 7 from the gas 0.56 eV (77%) too low, the 5 splittings on the surface 0.29 eV (31%) too low and the 3 recombinations 0.28 eV (22%) too high. In rev-vdW-DF2, 29 differences between them of over 0.2 eV (0.87 on average) were 58% off, and 86% had the right sign. So rev-vdW-DF2 missed our pass mark (0.2 eV and 25%, with differences under 50% off and 85% right in sign). RPBE met it. Trends between faces are barely tested. No measured case had a halogen, a precursor or a large ligand, or was on Mo or a silicide.", "That check is of clean faces. Among spectators only two values were checked, water's binding among O on Ru and CO's barrier to burning among O on Rh (with 0.44 of a layer, against the measured 0.5), and the mean absolute error was 0.18 eV (20% of the mean size) in rev-vdW-DF2, 0.33 (37%) in r²SCAN+rVV10, 0.18 (21%) in optB88-vdW and 0.27 (30%) in RPBE. These are too few for a pass.", "A lower arrangement may exist. A fragment that is no step's reactant has seldom had such a start.", "Of 161 random states and tops on covered faces, a search twice as long from another seed found one lower by over 0.1 eV for 29 (18%), by 1.12 eV at most, and only a higher one for 25. It found one for 1 of the 2 that had none.", "In 14 random cases with no spin in the narrower cells, VASP's r²SCAN+rVV10 gave the saddles' heights over their two ends within 0.008 eV of this program's on average (1.0% of their mean size), and 0.04 eV at worst."], "outcome": "The top is a saddle that was converged on DFT's forces, with a negative curvature along its mode. DFT relaxations from its two sides gave the structures before and after it. Those could stop at 0.05 eV/Å, so either may be a shelf and no true minimum.", "top_above_the_reactants_eV": {"covered": {"rev-vdW-DF2": 0.46, "r²SCAN+rVV10": 0.42, "optB88-vdW": 0.52, "RPBE": 0.39, "range": "0.13 eV, 29% of their mean size (0.10 eV without RPBE)"}, "clean": {"rev-vdW-DF2": 0.02, "r²SCAN+rVV10": 0.01, "optB88-vdW": 0.16, "RPBE": -0.13}}, "top_above_the_free_molecule_eV": {"covered": {"rev-vdW-DF2": -0.24, "r²SCAN+rVV10": -0.25, "optB88-vdW": -0.3, "RPBE": 0.68, "range": "0.98 eV, 267% of their mean size (0.06 eV without RPBE)", "signs": "differ, but only by RPBE's"}, "clean": {"rev-vdW-DF2": -1.14, "r²SCAN+rVV10": -1.14, "optB88-vdW": -0.99, "RPBE": -0.07}}, "top_above_the_products_eV": {"covered": {"rev-vdW-DF2": 1.6, "r²SCAN+rVV10": 1.74, "optB88-vdW": 1.62, "RPBE": 1.67, "range": "0.14 eV, 8% of their mean size (0.14 eV without RPBE)"}, "clean": {"rev-vdW-DF2": 0.48, "r²SCAN+rVV10": 0.52, "optB88-vdW": 0.56, "RPBE": 0.39}}, "reaction_energy_eV": {"covered": {"rev-vdW-DF2": -1.14, "r²SCAN+rVV10": -1.32, "optB88-vdW": -1.11, "RPBE": -1.29, "range": "0.21 eV, 17% of their mean size (0.21 eV without RPBE)", "signs": "agree"}, "clean": {"rev-vdW-DF2": -0.46, "r²SCAN+rVV10": -0.51, "optB88-vdW": -0.41, "RPBE": -0.52}}, "rise_of_the_top_from_the_clean_face_eV": {"rev-vdW-DF2": 0.9, "r²SCAN+rVV10": 0.89, "optB88-vdW": 0.69, "RPBE": 0.75, "range": "0.21 eV, 26% of their mean size (0.21 eV without RPBE)", "signs": "agree"}, "rates": {"about": "By transition-state theory, at kT/h over the highest in free energy of the top and the two sides, with no tunnelling, diffusion or count of equivalent paths. Where two fragments meet, a constant is per site, and is to be multiplied by both coverages. The adsorbate's atoms vibrate harmonically on a rigid slab, with imaginary modes and those under 50 cm⁻¹ raised to that, which understates the entropy of what is loosely bound. They leave out the layer's own vibrations and the entropy of its arrangements.", "°C": [200, 300, 400], "forward": {"rev-vdW-DF2_zero_point_change_to_the_top_eV": -0.09, "rev-vdW-DF2_prefactor_over_the_top_at_300_°C_per_s": "1.1e+12", "log10_rate_constant_per_s": {"rev-vdW-DF2": [8.1, 8.8, 9.3], "r²SCAN+rVV10": [8.5, 9.1, 9.6], "optB88-vdW": [7.5, 8.3, 8.9], "RPBE": [8.9, 9.5, 9.9], "range": [1.4, 1.2, 1.0], "range_without_RPBE": [1.0, 0.8, 0.7]}}, "backward": {"rev-vdW-DF2_zero_point_change_to_the_top_eV": -0.08, "rev-vdW-DF2_prefactor_over_the_top_at_300_°C_per_s": "3.5e+12", "log10_rate_constant_per_s": {"rev-vdW-DF2": [-3.7, -0.8, 1.2], "r²SCAN+rVV10": [-5.2, -2.1, 0.1], "optB88-vdW": [-4.0, -1.0, 1.0], "RPBE": [-4.4, -1.5, 0.7], "range": [1.5, 1.3, 1.1], "range_without_RPBE": [1.5, 1.3, 1.1]}}, "from_the_gas": {"about": "Of an ideal gas that is trapped at every collision, and then either leaves or takes this step, on 15 sites a nm².", "collisions_per_site_and_s_at_10_Pa": [4800.0, 4400.0, 4000.0], "log10_chance_per_collision": {"rev-vdW-DF2": [-1.8, -2.2, -2.5], "r²SCAN+rVV10": [-1.7, -2.1, -2.4], "optB88-vdW": [-1.3, -1.8, -2.1], "RPBE": [-11.7, -10.4, -9.4], "range": [10.4, 8.6, 7.3], "range_without_RPBE": [0.5, 0.4, 0.4]}}}, "in_rev-vdW-DF2": {"apart": {"SiH2I2*": "no bond to the slab", "H*": "H to 1 Si", "SiHI2*": "Si to 1 Si"}, "along_the_path": {"before": {"eV_against_the_top_on_the_structures_mesh": -0.42, "parting_Si2–H3_Å": 1.49, "bonded": "no bond to the slab"}, "top": {"eV_against_the_top_on_the_structures_mesh": 0.0, "parting_Si2–H3_Å": 1.64, "bonded": "Si to 1 Si; H to 1 Si"}, "after": {"eV_against_the_top_on_the_structures_mesh": -0.85, "parting_Si2–H3_Å": 3.08, "bonded": "Si to 1 Si; H to 1 Si"}}, "at_the_top": {"bonds_to_the_slab_Å": {"Si2–Si(l)": [2.63], "H3–Si(l)": [1.85]}, "own_bonds_Å": {"I1–Si2": 2.51, "Si2–H3": 1.64, "Si2–H4": 1.5, "Si2–I5": 2.54}, "bader_charge_e": -0.25, "bader_charges_e": {"I1": -0.46, "Si2": 1.75, "H3": -0.46, "H4": -0.6, "I5": -0.47}, "work_function_eV": {"the_layer_alone": 4.92, "with_it": 5.23}, "wavenumbers_cm-1": "84i 11 21 27 52 72 191 252 310 398 556 697 836 1033 2092", "structure_Å": "I1 0.00 0.00 2.65; Si2 -1.28 -2.13 2.96; H3 -0.94 -3.08 1.66; H4 -2.42 -1.89 3.91; I5 0.20 -3.62 4.38; Si(l) -2.72 -1.49 0.86; Si(l) -0.35 -3.45 -0.05"}}, "notes": ["SiH2I2* is bound differently on the clean face (I to 1 Si and 1 Ta; Si to 1 Si; I to 1 Ta), so the two faces' values are of unlike states.", "SiH2I2* is taken as it lands from the gas, with no full bond from its Si to the slab. A form with one may be much lower, and may be the one in which it lands on another face.", "The clean face's top is no saddle.", "Where a top lies below the reactants or the products, the barrier is only the rise to the higher of those.", "In RPBE the reactant lies above the free molecule at this structure, so barriers and rates from that state mean little there."], "doubts": ["Some of these results are doubtful; see the notes after them."], "notes_on_the_results": {"doubts": ["In rev-vdW-DF2 3 of 5 starts of SiH2I2* on the clean face didn't stay as they were. The lowest of those became SiHI* + H* + I*, 0.74 eV below the given state, which may be short-lived.", "On PET-MAD 26 of 112 starts of SiH2I2* on the clean face broke up, so it may split as it lands. Its state is only the lowest that stayed whole.", "In rev-vdW-DF2 2 of 5 starts of SiHI2* on the clean face didn't stay as they were. The lowest of those became SiHI* + I*, 0.58 eV below the given state, which may be short-lived."]}, "run_times": ["a search for a fragment's layers with the learned potential PET-MAD (120 atoms): 3,167 s on 16 vCPUs (AMD EPYC).", "anneals by molecular dynamics, and relaxations with a learned potential, and not DFT (105 atoms): 94 s on one shared H100.", "relaxations with a learned potential, and not DFT (105 atoms): 2 s on one shared H100.", "rev-vdW-DF2 relaxation of a slab in our DFT code, 4 runs (105 atoms): 73 to 184 s each on 16 vCPUs (AMD EPYC).", "rev-vdW-DF2 single point on a slab in our DFT code, with a search for lower electronic states, 4 runs (105 to 110 atoms): 32 to 478 s each on 16 vCPUs (AMD EPYC).", "a search for a fragment's poses with the learned potential PET-MAD (110 atoms): 1,155 s on 16 vCPUs (Intel Xeon).", "a search for a step's saddles with the learned potential PET-MAD (110 atoms): 1,151 s on 16 vCPUs (AMD EPYC).", "rev-vdW-DF2 search for a saddle and its ends in our DFT code, with the learned potential PET-MAD choosing the steps (110 atoms): 4,525 s on 16 vCPUs (Intel Xeon).", "r²SCAN+rVV10 single point on a slab in our DFT code, with a search for lower electronic states, 2 runs (105 to 110 atoms): 311 to 628 s each on 16 vCPUs (Intel Xeon).", "optB88-vdW single point on a slab in our DFT code, with a search for lower electronic states, 2 runs (105 to 110 atoms): 74 to 111 s each on 16 vCPUs (AMD EPYC, Intel Xeon).", "RPBE single point on a slab in our DFT code, with a search for lower electronic states, 2 runs (105 to 110 atoms): 79 to 286 s each on 16 vCPUs (AMD EPYC, Intel Xeon).", "rev-vdW-DF2 force constants of an adsorbate by finite differences in our DFT code (110 atoms): 1,119 s on 16 vCPUs (Intel Xeon)."]}